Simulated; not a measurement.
{"formula": "BaHgGeS4", "space_group": "Ama2", "property": "band gap under pressure", "method": {"name": "r²SCAN+rVV10, from cells of slightly less and more volume with the shape and atoms relaxed, at 0 K", "program": "dft", "known_error": "In our tests of r²SCAN on nine mostly stiff crystals without moments, the gap's dE/d ln V was on average 1.0 eV from the measured one and its dE/dP 7 meV per GPa, though a soft crystal's error per GPa can be many times that."}, "notes": ["The slopes leave out spin–orbit coupling, which can change them.", "The remaining notes are on the crystal's structure and ground state.", "The gap in r²SCAN+rVV10 is typically 20 to 30% too narrow, by our tests."], "caution": "Some of these results are doubtful; see the notes after them.", "structure": {"cell": {"a": 10.786, "b": 10.577, "c": 6.499}, "sites": [["Ba", "4a", 0, 0, 0], ["Hg", "4b", 0.25, 0.176, 0.4423], ["Ge", "4b", 0.25, 0.2873, 0.98], ["S", "4b", 0.25, 0.106, 0.7978], ["S", "4b", 0.25, 0.4405, 0.7555], ["S", "8c", 0.0869, 0.2744, 0.1897]], "relaxed_in": "r²SCAN+rVV10", "starting_structure": "a guess, made by putting other elements into a structure that a learned potential had relaxed, and scaling its cell"}, "values": {"gap_slope_with_pressure_meV_per_GPa": -36.7, "gap_slope_with_log_volume_eV": 1.37, "least_direct_gap_slope_with_log_volume_eV": 1.37, "hydrostatic_bulk_modulus_GPa": 37.2}, "ground_state": {"method": "r²SCAN+rVV10", "program": "dft", "energy_above_hull_meV_per_atom": 0, "band_gap_eV": 2.26, "band_gap_with_spin_orbit_eV": 2.25, "magnetic_order": "none"}, "notes_on_the_results": {"notes": ["With 2% less and more volume (steps of 0.02 in ln V), and the shape and atoms relaxed, the pressure changes by +0.78 and −0.71 GPa, which is a bulk modulus of 37.2 GPa. Each 1% of volume changes a by 0.47%, b by 0.36% and c by 0.17%.", "The r²SCAN+rVV10 gap changes by −28 meV when squeezed and by +26 meV when stretched, so dE/d ln V is 1.37 eV and dE/dP is −36.7 meV per GPa.", "The gap stays direct, so the least direct gap has nearly the same slope.", "Its elastic constants didn't settle whether the structure is mechanically stable, and these results are for it with its symmetry kept."]}, "run_times": {"this_property": ["r²SCAN+rVV10 relaxation in a fixed cell, 6 runs (14 atoms, 108 k-points): from 18 s (3 steps) to 31 s (4 steps) on 16 vCPUs (Intel Xeon), summing to 2.7 min.", "r²SCAN+rVV10 single point with band energies (14 atoms, 32 k-points, bands at 23 k-points): 21 s on 4 vCPUs (Intel Xeon).", "r²SCAN+rVV10 single point with band energies, 2 runs (14 atoms, 32 k-points, bands at 23 k-points): 9 to 11 s each on 16 vCPUs (Intel Xeon).", "Together these used 50 vCPU-minutes."]}}